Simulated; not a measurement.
{"formula": "Cs4BrCl3", "space_group": "Cmmm", "property": "band gap", "method": {"name": "HSE06, without phonons or spin–orbit coupling, but for the values that name the coupling", "program": "dft"}, "notes": ["The change that spin–orbit coupling makes to the gap is from HSE06 made self-consistent with it."], "structure": {"cell": {"a": 9.9, "b": 14, "c": 4.949}, "sites": [["Cs", "4g", 0.2416, 0, 0], ["Cs", "4j", 0, 0.2459, 0.5], ["Br", "2c", 0.5, 0, 0.5], ["Cl", "2d", 0, 0, 0.5], ["Cl", "4e", 0.25, 0.25, 0]], "relaxed_in": "r²SCAN+rVV10", "starting_structure": "a calculated one from the Alexandria database"}, "values": {"band_gap_eV": 5.88, "gap_type": "direct", "valence_top_at": "Γ", "conduction_bottom_at": "Γ", "least_direct_gap_eV": 5.88, "band_gap_with_spin_orbit_eV": 5.74, "least_direct_gap_with_spin_orbit_eV": 5.74}, "ground_state": {"method": "r²SCAN+rVV10", "program": "dft", "energy_above_hull_meV_per_atom": 43, "band_gap_eV": 5.14, "magnetic_order": "none"}, "notes_on_the_results": {"on_the_method": {"known_error": "In our tests on ten ionic halides to which it gave 4 to 6 eV, HSE06 was 1.1 to 2.6 eV narrower than the measured band gap."}}, "run_times": {"this_property": ["HSE06 single point (8 atoms, 16 k-points): 9 s on 16 vCPUs (Intel Xeon).", "r²SCAN+SOC single point with band energies (8 atoms, 16 k-points, with a search for the band edges over many further k-points): 11 s on 16 vCPUs (Intel Xeon).", "HSE06 single point with band energies (8 atoms, 12 k-points, bands at 3 k-points): 9 s on 16 vCPUs (Intel Xeon).", "HSE06+SOC single point (8 atoms, 12 k-points): 27 s on 16 vCPUs (Intel Xeon).", "r²SCAN single point, 2 runs (8 atoms): 10 s (32 k-points) and 15 s (120 k-points) on 4 vCPUs (Intel Xeon).", "r²SCAN single point with band energies, 2 runs (8 atoms, 32 k-points): 8 s (bands at 4 k-points) and 16 s (bands at 45 k-points) on 4 vCPUs (Intel Xeon).", "Together these used 18 vCPU-minutes."]}}